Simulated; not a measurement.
{"formula": "Ca4Rh", "space_group": "I4_1/amd", "property": "electric field gradients and quadrupole couplings", "method": {"name": "r²SCAN", "program": "dft", "known_error": "In our tests on 74 crystals, 83 quadrupole couplings of various elements lay typically 10% from the measured ones, and within 25% four times in five, though small ones can be far off."}, "notes": ["The gradients are for atoms at rest. Vzz is the tensor's principal value of largest size. A coupling is the size of eQVzz/h, for the isotope's tabulated quadrupole moment Q (Stone, IAEA, INDC(NDS)-0833, 2021)."], "caution": "Some of these results are doubtful; see the notes after them.", "values": {"sites": {"Ca": {"Vzz_1e21_V_per_m2": -2.09, "asymmetry": 0.38, "Vzz_axis": "at 35° to its shortest bond (to Rh)", "isotope": "43Ca", "quadrupole_coupling_size_MHz": 2.06, "highest_NQR_line_MHz": 0.435}, "Rh": {"Vzz_1e21_V_per_m2": -5.54, "asymmetry": 0.0}}}, "structure": {"origin_choice": 2, "cell": {"a": 9.059, "c": 8.287}, "sites": [["Ca", "16h", 0, 0.0503, 0.1948], ["Rh", "4a", 0, 0.75, 0.125]], "relaxed_in": "r²SCAN", "starting_structure": "a calculated one, made by putting other elements into a structure from the Materials Project or the Crystallography Open Database and relaxing it with the learned potential PET-OMat"}, "ground_state": {"method": "r²SCAN", "program": "dft", "energy_above_hull_meV_per_atom": 3, "magnetic_order": "none"}, "notes_on_the_results": {"notes": ["At Rh, a coarser mesh of k-points may change the gradient by up to a quarter, or by 0.04 × 10²¹ V/m² where it is small."]}, "run_times": {"this_property": ["r²SCAN single point with electric field gradients, 2 runs (10 atoms): 8 s (576 k-points) and 14 s (1,215 k-points) on 16 vCPUs (AMD EPYC)."]}}